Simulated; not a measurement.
{"formula": "Sc2CuIn3", "space_group": "Pmm2", "property": "magnetic ground state among collinear orders", "method": {"name": "r²SCAN", "program": "dft", "known_error": "On metals with no moment on V to Ni or in an f shell in our tests, it told rightly whether a magnet has a net moment or is an antiferromagnet in 4 of 7, gave moments to 7 of 18 that have no magnetic order, and made weak magnets' moments several times too large. Its competing phases and elements may have used any of our builds. Put on one zero, their energies agreed within 0.13 meV per atom in nine of ten, but about one magnetic run in fifty ended in another state."}, "notes": ["The moments are spins alone, and a site's is that within a sphere whose radius is about 0.4 of its atom's shortest bond.", "A label such as Sc1 counts that element's sites, in the structure's order."], "caution": "Some of these results are doubtful; see the notes after them.", "structure": {"cell": {"a": 3.314, "b": 4.658, "c": 8.126}, "sites": [["Sc", "1a", 0, 0, 0], ["Sc", "1b", 0, 0.5, 0.4825], ["Cu", "1c", 0.5, 0, 0.3114], ["In", "1c", 0.5, 0, 0.6289], ["In", "1d", 0.5, 0.5, 0.1734], ["In", "1d", 0.5, 0.5, 0.8253]], "relaxed_in": "r²SCAN", "starting_structure": "a calculated one from the Alexandria database"}, "values": {"magnetic_order": "ferromagnetic", "kind_of_order_is_decided_in_this_method": false, "net_moment_μB_per_formula_unit": 0.1, "magnetisation_T": 0.01, "site_moments_μB": {"Sc1": -0.04, "Sc2": 0.1}, "spin_polarisation_at_fermi_level_percent": -9, "list_of_orders": [{"order": "parallel spins", "energy_meV_per_magnetic_atom": -3.5}, {"order": "no moments", "energy_meV_per_magnetic_atom": 0}]}, "ground_state": {"method": "r²SCAN", "program": "dft", "energy_above_hull_meV_per_atom": 68}, "notes_on_the_results": {"notes": ["By their coarse meshes of k-points, the list's energies can be several meV off.", "The polarisation is averaged over about 0.1 eV, and is negative since it favours the minority spin.", "The magnetic order is undecided, since the lowest states are too close to rank with confidence. The values are for one of them. DFT often gives a metal weak moments that the real one lacks, so this one's may not be real.", "No state is clearly lower than this one, of those found from eight collinear starts. The list's distances and energies, per magnetic atom, are from rougher runs with fewer k-points, on the structure relaxed from parallel spins. With the full k-points, and relaxed only where that promised a gain, the best other state lies 0.9 meV per magnetic atom higher. One rougher run, whose opposed spins are slight within the atomic spheres, ended 2.8 meV per magnetic atom above parallel spins, and isn't counted among the other states. The atoms that count as magnetic here are half of the Sc."]}}